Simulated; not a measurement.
{"formula": "La4FeGa3O12", "space_group": "P-1", "property": "band gap and magnetic moments under pressure", "method": {"name": "r²SCAN+U (U = 2.5 eV on Fe), from cells of slightly less and more volume with the shape and atoms relaxed, at 0 K", "program": "dft", "known_error": "In our tests of r²SCAN on nine mostly stiff crystals without moments, the gap's dE/d ln V was on average 1.0 eV from the measured one and its dE/dP 7 meV per GPa, though a soft crystal's error per GPa can be many times that, and those tests say nothing of a magnet's slopes."}, "notes": ["The remaining notes are on the crystal's structure and ground state.", "In our tests on oxides, the gap in r²SCAN with a U missed measured ones by 0.5 eV on average, and was about as often too wide as too narrow.", "r²SCAN+U can choose the wrong magnetic order, or give one to a crystal that really has none."], "caution": "Some of these results are doubtful; see the notes after them.", "values": {"gap_slope_with_pressure_meV_per_GPa": -3.0, "gap_slope_with_log_volume_eV": 0.53, "least_direct_gap_slope_with_log_volume_eV": null, "log_moment_slope_with_log_volume": 0.03, "hydrostatic_bulk_modulus_GPa": 177}, "structure": {"cell": {"a": 5.534, "b": 5.525, "c": 7.81, "alpha": 90.03, "beta": 89.97, "gamma": 89.99}, "sites": [["La", "2i", 0.0063, 0.476, 0.2511], ["La", "2i", 0.4947, 0.9754, 0.2509], ["Fe", "1a", 0, 0, 0], ["Ga", "1b", 0, 0, 0.5], ["Ga", "1e", 0.5, 0.5, 0], ["Ga", "1h", 0.5, 0.5, 0.5], ["O", "2i", 0.0706, 0.9893, 0.747], ["O", "2i", 0.223, 0.7174, 0.038], ["O", "2i", 0.2258, 0.7247, 0.4613], ["O", "2i", 0.2749, 0.225, 0.4615], ["O", "2i", 0.2826, 0.2217, 0.0378], ["O", "2i", 0.4276, 0.4893, 0.749]], "relaxed_in": "r²SCAN+U (U = 2.5 eV on Fe)", "starting_structure": "a calculated one from the Materials Project"}, "ground_state": {"method": "r²SCAN+U", "program": "dft", "energy_above_hull_meV_per_atom": 6, "band_gap_eV": 2.75, "magnetic_order": "antiferromagnetic"}, "notes_on_the_results": {"notes": ["With 2% less and more volume (steps of 0.02 in ln V), and the shape and atoms relaxed, in the same magnetic order, the pressure changes by +3.71 and −3.39 GPa, which is a bulk modulus of 177 GPa. Each 1% of volume changes a by 0.23%, b by 0.41% and c by 0.36%, and the angles too.", "The r²SCAN+U gap changes by −13 meV when squeezed and by +8 meV when stretched, so dE/d ln V is 0.53 eV and dE/dP is −3.0 meV per GPa. The two sides differ, so that slope is rough.", "The least direct gap is given no slope, since the cell folds the bands of a smaller one.", "The integral of the spin density's size, which is 0.25 μB per atom, changes by −0.06% when squeezed and by +0.06% when stretched, so d ln m/d ln V is 0.03.", "A slope of under 1 eV in the volume is within the method's error, so even its sign is unsure."]}, "run_times": {"this_property": ["r²SCAN+U relaxation in a fixed cell, 9 runs (40 atoms, 90 k-points, spin-polarised): from 60 s (3 steps) to 2.7 min (4 steps) on 16 vCPUs, summing to 14 min.", "r²SCAN+U single point with band energies, 3 runs (40 atoms, 90 k-points, spin-polarised): from 57 s (bands at 46 k-points) to 71 s (bands at 56 k-points) on 16 vCPUs (AMD EPYC), summing to 3.2 min.", "Together these used 4.6 vCPU-hours."]}}